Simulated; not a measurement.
{"formula": "Tb3Au3Sb4", "space_group": "I-43d", "property": "lattice thermal conductivity", "of": {"temperature_K": 600}, "method": {"name": "the phonons' Boltzmann equation with three-phonon, four-phonon and isotope scattering, and wave-like tunnelling between branches, on forces from r²SCAN", "program": "Our DFT code, phono3py 4.13 and FourPhonon 1.3, with our own scripts for the force constants", "known_error": "In our test of r²SCAN near 300 K on 44 crystals that are bonded in three dimensions, it lay typically 13% above single crystals' measured values and 50% above polycrystals', and one in ten was off by a factor of 2."}, "notes": ["The crystal is taken as perfectly ordered, and any mixing of its elements on one kind of site, as in a solid solution, would usually lower the conductivity, and greatly if their masses differ widely.", "The conductivity is a mean over directions, for the perfect lattice as it is at 0 K, whether or not that survives to this temperature.", "The force constants were fitted to the forces in 50 randomly displaced supercells, with Born charges found by perturbation theory in our DFT code with r²SCAN.", "The strongest bonds set the cubic forces' share, which says little of a loosely held atom.", "The carriers' medians are weighted by the heat that each mode carries, and that of the free path needn't be the product of the other two. These medians follow whichever modes still carry the heat, so more scattering can raise them.", "Branches are counted from the lowest at each wavevector.", "The phonons' mesh has 343 wavevectors, and a listed mode's share of the heat is that of all its equivalent wavevectors together. The modes nearest Γ also stand for the longer waves that the mesh misses, so their shares, and those of the lowest frequencies, depend on the mesh.", "Tunnelling between branches is in the conductivity, and is left out of the shares of the heat and of the medians.", "The 4f levels of Tb, which scatter phonons and hold heat in a real crystal, are left out.", "Wavevectors q are in the reciprocal axes of the conventional cell.", "Our tests of these vibrations against measurement had no crystal with a partly filled 4f shell in the core.", "The values leave out spin–orbit coupling.", "The remaining notes are on the crystal's structure and ground state.", "Tb is calculated as trivalent, with its 4f electrons held in the core, so their moment and levels are left out. Its PAW file is pslibrary's, regenerated with an added f projector that was set by agreement with VASP.", "The ground state's values with spin–orbit coupling are our DFT code's without it, plus the changes that VASP finds in r²SCAN, since our DFT code can't add it with our PAW files that hold 4f electrons in the core."], "caution": "The crystal's structure or ground state is in some doubt; see the notes after the results.", "structure": {"cell": {"a": 9.904}, "sites": [["Tb", "12a", 0.375, 0, 0.25], ["Au", "12b", 0.875, 0, 0.25], ["Sb", "16c", 0.0871, 0.0871, 0.0871]], "relaxed_in": "r²SCAN", "starting_structure": "a calculated one from the Open Quantum Materials Database"}, "values": {"conductivity_W_per_m_K": 0.71, "isotopically_pure_conductivity_W_per_m_K": 0.72, "conductivity_in_100_nm_grains_W_per_m_K": 0.55, "frequency_below_which_heat_is_carried_in_100_nm_grains_cm-1": {"50%": 29, "90%": 73}, "percent_of_heat_by_the_lowest_three_branches_in_100_nm_grains": 79, "lattice_thermal_diffusivity_mm2_per_s": 0.42, "isochoric_heat_capacity_MJ_per_m3_K": 1.7, "heat_carriers": {"median_free_path_nm": 22, "median_speed_km_per_s": 1.8, "median_lifetime_ps": 12, "percent_of_heat_capacity_that_carries_half_the_heat": 0.26}, "frequency_below_which_heat_is_carried_cm-1": {"50%": 24, "90%": 66}, "percent_of_heat_by_frequency_cm-1": {"0 to 20": 29, "20 to 30": 33, "30 to 40": 16, "40 to 50": 9, "50 to 60": 2, "60 to 70": 3, "70 to 80": 2, "80 to 90": 1, "90 to 100": 1, "over 100": 5}, "percent_of_heat_by_branch": {"1": 30, "2": 24, "3": 30, "4": 1, "5": 0, "6": 1, "7 to 60": 14}, "modes_that_carry_the_most_heat": [{"branch": 3, "at": "q = (1/7, 1/7, 0)", "equivalent_wavevectors": 12, "frequency_cm-1": 25, "speed_km_per_s": 3.5, "lifetime_ps": 16, "percent_of_heat": 17.6}, {"branch": 1, "at": "q = (1/7, 1/7, 0)", "equivalent_wavevectors": 12, "frequency_cm-1": 13, "speed_km_per_s": 1.9, "lifetime_ps": 47, "percent_of_heat": 14.9}, {"branch": 2, "at": "q = (1/7, 1/7, 0)", "equivalent_wavevectors": 12, "frequency_cm-1": 14, "speed_km_per_s": 2.0, "lifetime_ps": 28, "percent_of_heat": 10.5}, {"branch": 3, "at": "q = (2/7, 1/7, 1/7)", "equivalent_wavevectors": 24, "frequency_cm-1": 41, "speed_km_per_s": 2.8, "lifetime_ps": 5.3, "percent_of_heat": 5.8}, {"branch": 3, "at": "q = (2/7, 0, 0)", "equivalent_wavevectors": 6, "frequency_cm-1": 34, "speed_km_per_s": 3.3, "lifetime_ps": 12, "percent_of_heat": 5.1}, {"branch": 1, "at": "q = (2/7, 1/7, 1/7)", "equivalent_wavevectors": 24, "frequency_cm-1": 23, "speed_km_per_s": 1.7, "lifetime_ps": 10, "percent_of_heat": 4.1}, {"branch": 2, "at": "q = (2/7, 1/7, 1/7)", "equivalent_wavevectors": 24, "frequency_cm-1": 23, "speed_km_per_s": 1.7, "lifetime_ps": 8.5, "percent_of_heat": 3.2}, {"branch": 1, "at": "q = (3/7, 2/7, 1/7)", "equivalent_wavevectors": 48, "frequency_cm-1": 32, "speed_km_per_s": 1.3, "lifetime_ps": 6.7, "percent_of_heat": 2.7}], "heat_capacity_weighted_anharmonic_linewidth_percent_of_frequency": 3.5, "cubic_forces_at_classical_thermal_displacements_percent_of_harmonic": 28, "four_phonon_percent_of_heat_carrying_phonons_scattering": 9, "tunnelling_percent_of_conductivity": 18}, "ground_state": {"method": "r²SCAN", "program": "our DFT code", "energy_above_hull_meV_per_atom": 0, "magnetic_order_without_4f_moments": "none"}, "notes_on_the_results": {"notes": ["The conductivity would be 8% higher without four-phonon scattering, and unchanged in the relaxation-time approximation.", "Our own correction for the longest sound waves, which phono3py's mesh samples poorly, gives 18% of the conductivity.", "The grains' walls are taken to scatter every phonon. The conductivity in grains includes 0.13 W/(m K) of tunnelling, which was calculated again with the walls' scattering added to the modes' widths.", "Tunnelling isn't calculated again for the mean values without four-phonon scattering and with one isotope of each element, but is held at 0.13 W/(m K).", "By the fitted force constants, the lowest optical mode at Γ is 49 cm⁻¹, with 56% of its kinetic energy on Au, 34% on Tb and 11% on Sb; and the lowest mode of the waves that double the cell, at N, is 38 cm⁻¹, moving the atoms mostly across the wavevector, with 47% of its kinetic energy on Au, 33% on Tb and 20% on Sb. Under 40 cm⁻¹ the fit can be off by tens of cm⁻¹, and can hide a weak instability. A mode can be low because its atoms are heavy, so these shares needn't show which atom is held most loosely.", "A separate calculation of its harmonic spectrum, by frozen waves, found no imaginary mode at its own wavevectors.", "The remaining notes are on the crystal's structure and ground state.", "Without spin–orbit coupling, a narrow gap in r²SCAN of a compound of Sb, Te, Hg or Tl can be too wide as well as too narrow."]}, "run_times": {"this_property": ["Drawing of randomly displaced supercells: 2 s on 4 vCPUs (AMD EPYC).", "Our DFT code, r²SCAN single point, 54 runs: from 15 s (60 atoms, 4 k-points) to 1.7 min (100 atoms, 9 k-points) on 16 vCPUs, summing to 33 min.", "Our DFT code, r²SCAN DFPT permittivity and Born charges with their ground state (20 atoms, 4×4×4 k-mesh, 8×8×8 k-mesh for the field's response in a reduced basis): 5.1 min on 16 vCPUs (AMD EPYC).", "phono3py and FourPhonon, phonon Boltzmann transport with three-phonon scattering and randomly sampled four-phonon processes, after a fit of force constants to given forces (20 atoms, 343 three-phonon q-points): 92 s on 16 vCPUs (Intel Xeon).", "Together these used 11 vCPU-hours."]}}